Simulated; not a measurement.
{"title": "On ZnF₂(110), one Zn atom takes 2 I in exchange for the surface's halide", "sort": "ligand exchange", "process": "A model of a step in thermal atomic layer etching. Materials and reagents are varied systematically, so this pair needn't be a known or workable etch.", "surface": "ZnF₂(110). The reacting atom is one of the top Zn atoms, chosen for its low coordination. It starts with 5 F as neighbours, of which no F is terminal.", "notation": "Each energy is that of its equation's right side less the left, so it's negative where energy is released. What isn't in square brackets is a gas.", "series": [{"series": "On fluorides and fluorinated surfaces, a metal atom takes 2 I in exchange for the surface's halide", "what_changes": "the surface", "here": "ZnF₂(110)"}, {"series": "On the (110) face of a rutile difluoride, a metal atom takes 2 I in exchange for the surface's halide", "what_changes": "the compound", "here": "ZnF₂"}, {"series": "On ZnF₂(110), one Zn atom takes 2 of an anionic ligand in exchange for the surface's halide", "what_changes": "the ligand", "here": "I"}, {"series": "On ZnF₂(110), one Zn atom takes one I after another", "what_changes": "their number", "here": 2}, {"series": "On fluorides and fluorinated surfaces, a metal atom takes as many I as its valence", "what_changes": "the surface", "here": "ZnF₂(110)"}], "method": {"slab": "The slab was cut from the crystal, at r²SCAN+rVV10's lattice, as a stoichiometric and nonpolar one whose ending the learned potential PET-MAD chose. Both its sides were relaxed in r²SCAN+rVV10 before its lowest atoms were held. For this record DFT relaxed all but the 40 held atoms of the slab's 144 (Zn₄₈F₉₆), in a periodic cell of 13.24 by 14.13 Å at 62° (1.65 nm²) that is 30 Å high.", "dft": "Plane-wave PAW DFT in our DFT code, with a cutoff of 570 eV (around which the plane waves fade out), the Γ point alone, Gaussian smearing of 0.02 eV and a dipole correction. Each gas is one molecule in a box, at the same cutoff. Structures were converged on r²SCAN+rVV10's own forces, to 0.03 eV/Å unless a doubt says otherwise, by our optimiser, in which a learned potential only chooses the next point. Each energy is then a single point with a search for lower electronic states, magnetic ones included. The values in HSE06-D3(BJ), rev-vdW-DF2, RPBE and ωB97M-V are such single points on r²SCAN+rVV10's structures, and not those methods' own minima or saddles. RPBE has no dispersion term, so can put a state that dispersion binds, as it does a large adsorbed molecule, far too high.", "search": "Each changed surface was searched with the potential PET-MAD-S 1.6, learned from r²SCAN without spin, with D3(BJ) added, in 144 to 624 relaxations from random starts, short hot dynamics, ligands placed anew and hops of anions. Only forms in which every ligand is whole and bonded to the reacting atom, and no other metal atom has moved by over 1.6 Å, were counted. Those counts include a deeper search, from new starts and with more moves of anions, for the surface with 2 I on its Zn atom and 2 F fewer and the surface without its Zn atom and 2 F. The vacancy was also searched without the limit on moves. Molecules' shapes and spins were searched with the learned potential OrbMol-v2. DFT relaxed the lowest one or few of each, and its own lowest is given. A lower form may exist.", "crystal": "The bulk crystal is ZnF₂ in the space group P4_2/mnm, relaxed in r²SCAN+rVV10, with a 5×5×7 mesh of k-points."}, "known_errors": ["This sort missed our check against the temperatures at which chlorosilanes and TiCl₄ begin to etch fluoride powders, which tests only an order. Over 17 cases, the energy of an atom's whole removal from one flat face in r²SCAN+rVV10 put 28 of 38 like pairs (74%) in the measured order, where the mark was 75% and chance gives 50%. Those cases rest on seven slabs, and no other ligand or sort of surface was tested.", "A search with twice the effort and another seed led DFT to a form of one of the changed surfaces over 0.1 eV lower in 11 of 46 repeated cases (by up to 1.33 eV). Those repeats were made without any deeper search. On halides, slabs with 1.5 to 2.1 times the atoms changed 12 cases' energies by 0.076 eV on average (2.1% of their mean size), and by at most 0.22. VASP, on the same structures and where it found the same total moments, changed 26 cases' energies by 0.035 eV on average (1.3% of their mean size), and by at most 0.18. A finer k-mesh changed 24 cases' energies by 0.007 eV on average (0.2% of their mean size), and by at most 0.08.", "With two or more ligands on the atom, one search alone can miss a far lower form. ", "Molecules and crystals passed our check of the changes between like cases, against measured or tabulated enthalpies, which include the vibrations that these energies lack. r²SCAN+rVV10's mean errors, with their shares of the enthalpies' mean size, were 0.17 eV (5%) for 19 sublimations of halides, 0.10 eV (9%) for 13 gaseous dimers and adducts, 0.31 eV (33%) for 9 gas reactions that each exchange two to four F for Cl (half of it from InF₃ alone) and 0.33 eV (35%) for 4 reactions that form gaseous acetylacetonates. In the first two groups its values mostly lie above the enthalpies. On r²SCAN+rVV10's structures the four shares were 4, 8, 50 and 52% in HSE06-D3(BJ); 11, 10, 39 and 46% in rev-vdW-DF2; 43, 42, 41 and 53% in RPBE; 4, 5, 35 and 24% in ωB97M-V.", "Energies are electronic ones, extrapolated to no smearing, with no zero-point, thermal or entropy terms and no spin–orbit coupling. They hold for this slab and coverage, and the slab's size wasn't varied for this case.", "These are differences between minima. No barrier was calculated, nor any decomposition of the ligands, and each gas is the one written molecule, though some would condense or form larger ones."], "values": [{"quantity": "energy to take up the last ligand from its acid", "definition": "[the surface with 1 I on its Zn atom and 1 F fewer] + HI → [the surface with 2 I on its Zn atom and 2 F fewer] + HF", "eV": {"r²SCAN+rVV10": -0.19, "HSE06-D3(BJ)": -0.33, "rev-vdW-DF2": -0.16, "RPBE": 0.31, "ωB97M-V": -0.2}, "agreement": "The 4 methods with dispersion agree on the sign, and span 0.17 eV, or 89% of r²SCAN+rVV10's value. RPBE, without dispersion, has the opposite sign to r²SCAN+rVV10."}, {"quantity": "energy for the atom to leave with its ligands", "definition": "[the surface with 2 I on its Zn atom and 2 F fewer] → [the surface without its Zn atom and 2 F] + ZnI₂", "eV": {"r²SCAN+rVV10": 2.85, "HSE06-D3(BJ)": 2.48, "rev-vdW-DF2": 2.05, "RPBE": -0.02, "ωB97M-V": 2.66}, "agreement": "The 4 methods with dispersion agree on the sign, and span 0.80 eV, or 28% of r²SCAN+rVV10's value."}, {"quantity": "energy for the atom to leave as its plain halide", "definition": "[the starting surface] → [the surface without its Zn atom and 2 F] + ZnF₂", "eV": {"r²SCAN+rVV10": 4.03, "HSE06-D3(BJ)": 3.59, "rev-vdW-DF2": 3.09, "RPBE": 1.83, "ωB97M-V": 3.85}, "agreement": "The 4 methods with dispersion agree on the sign, and span 0.94 eV, or 23% of r²SCAN+rVV10's value. RPBE, without dispersion, has the same sign as r²SCAN+rVV10."}, {"quantity": "energy of the whole removal from this site", "definition": "[the starting surface] + 2 HI → [the surface without its Zn atom and 2 F] + ZnI₂ + 2 HF", "eV": {"r²SCAN+rVV10": 2.19, "HSE06-D3(BJ)": 1.54, "rev-vdW-DF2": 1.39, "RPBE": 0.09, "ωB97M-V": 1.97}, "agreement": "The 4 methods with dispersion agree on the sign, and span 0.80 eV, or 37% of r²SCAN+rVV10's value. RPBE, without dispersion, has the same sign as r²SCAN+rVV10."}, {"quantity": "energy of the vacancy's healing", "definition": "[the surface without its Zn atom and 2 F] → [the surface without its Zn atom and 2 F, with its other metal atoms free to change sites]", "eV": {"HSE06-D3(BJ)": -0.65, "rev-vdW-DF2": -0.64, "RPBE": -0.57, "ωB97M-V": -0.68}}, {"quantity": "energy of the whole removal from the bulk crystal", "definition": "[one Zn atom's share of the bulk crystal] + 2 HI → ZnI₂ + 2 HF", "eV": {"r²SCAN+rVV10": 1.01, "HSE06-D3(BJ)": 0.53, "rev-vdW-DF2": 0.46, "RPBE": -0.47, "ωB97M-V": 0.85}, "agreement": "The 4 methods with dispersion agree on the sign, and span 0.55 eV, or 54% of r²SCAN+rVV10's value. RPBE, without dispersion, has the opposite sign to r²SCAN+rVV10."}, {"quantity": "energy to take up the last ligand from another reagent", "definition": "[the surface with 1 I on its Zn atom and 1 F fewer] + SiI₄ → [the surface with 2 I on its Zn atom and 2 F fewer] + SiFI₃", "eV": {"r²SCAN+rVV10": -0.76, "HSE06-D3(BJ)": -0.7, "rev-vdW-DF2": -0.66, "RPBE": -0.17, "ωB97M-V": -0.77}, "agreement": "The 4 methods with dispersion agree on the sign, and span 0.11 eV, or 14% of r²SCAN+rVV10's value. RPBE, without dispersion, has the same sign as r²SCAN+rVV10."}, {"quantity": "energy of the whole removal from this site by that reagent", "definition": "[the starting surface] + 2 SiI₄ → [the surface without its Zn atom and 2 F] + ZnI₂ + 2 SiFI₃", "eV": {"r²SCAN+rVV10": 1.05, "HSE06-D3(BJ)": 0.79, "rev-vdW-DF2": 0.39, "RPBE": -0.88, "ωB97M-V": 0.82}, "agreement": "The 4 methods with dispersion agree on the sign, and span 0.66 eV, or 63% of r²SCAN+rVV10's value. RPBE, without dispersion, has the opposite sign to r²SCAN+rVV10."}], "notes": ["In the search for the surface with 2 I on its Zn atom and 2 F fewer, the learned potential met a form 0.24 eV below its own lowest, in which a ligand was no longer bonded to the reacting atom, and which DFT didn't calculate. That form was passed over, so the state may be metastable.", "The energies of leaving and removal are to the vacancy at the atom's own site. Adding the energy of healing gives them once its neighbours have moved."], "states": {"about": "All of these are r²SCAN+rVV10's, unless a key names another method. An atom's number is its place in the cell, and a bonded neighbour is any atom within about 1.3 times the sum of the covalent radii. A slab's gap and edges are those of the whole thin slab at its k-points, surface states and underside included, so they aren't the material's own. Where a molecule has no bound empty level, its LUMO is a state of its box. The dipole is the whole cell's, and is positive where its positive end is on top. Numbers differ from state to state. Positions are those of the reacting atom, its ligands and their bonded neighbours, or of the atoms around a vacancy, with the vacuum along +z.", "each": [{"state": "the starting surface", "formula": "Zn₄₈F₉₆", "bonded_neighbours_Å": {"Zn43": "F87 1.96, F100 2.00, F120 2.00, F97 2.00, F123 2.00"}, "bonds_that_tie_it_to_the_surface_Å": {"Zn43": [1.96, 2.0, 2.0, 2.0, 2.0]}, "bader_charges_e": {"Zn43": 1.52}, "gap_eV": {"r²SCAN+rVV10": 3.79, "HSE06-D3(BJ)": 5.55}, "band_edges_from_the_vacuum_eV": {"r²SCAN+rVV10": {"highest_filled": -8.34, "lowest_empty": -4.55}, "HSE06-D3(BJ)": {"highest_filled": -9.63, "lowest_empty": -4.08}}, "dipole_e_Å": -0.05, "positions_Å": "Zn43 9.98 6.24 13.81; F87 9.83 6.24 11.85; F97 11.22 4.68 13.87; F100 11.22 7.80 13.88; F120 8.77 4.68 14.12; F123 8.77 7.80 14.12"}, {"state": "the surface with 1 I on its Zn atom and 1 F fewer", "formula": "Zn₄₈IF₉₅", "other_starts_relaxed_by_dft_lie_higher_by_eV": [0.1, 0.1, 0.1], "bonded_neighbours_Å": {"Zn43": "F87 2.04, F120 2.06, F123 2.06, F100 2.11, F97 2.11, I144 2.76"}, "bonds_that_tie_it_to_the_surface_Å": {"Zn43": [2.04, 2.06, 2.06, 2.11, 2.11]}, "ligands'_bonds_to_metal_atoms_Å": ["I: I144–Zn22 2.80, I144–Zn24 2.80, I144–Zn43 2.76"], "rise_from_its_starting_place_Å": 0.12, "bader_charges_e": {"Zn43": 1.41, "I144": -0.41}, "gap_eV": {"r²SCAN+rVV10": 3.24, "HSE06-D3(BJ)": 4.23}, "dipole_e_Å": 0.11}, {"state": "the surface with 2 I on its Zn atom and 2 F fewer", "formula": "Zn₄₈I₂F₉₄", "other_starts_relaxed_by_dft_lie_higher_by_eV": [0.0, 0.24, 0.24, 0.25, 0.27], "bonded_neighbours_Å": {"Zn43": "F97 1.99, F87 2.05, F100 2.05, F98 2.13, I143 2.71, I144 3.02"}, "bonds_that_tie_it_to_the_surface_Å": {"Zn43": [1.99, 2.05, 2.05, 2.13]}, "ligands'_bonds_to_metal_atoms_Å": ["I: I143–Zn38 2.77, I143–Zn43 2.71, I143–Zn44 2.57", "I: I144–Zn22 2.68, I144–Zn24 2.72, I144–Zn43 3.02"], "rise_from_its_starting_place_Å": 0.15, "bader_charges_e": {"Zn43": 1.34, "I143": -0.32, "I144": -0.43, "sum over the ligands": -0.76}, "gap_eV": {"r²SCAN+rVV10": 3.17, "HSE06-D3(BJ)": 4.13}, "band_edges_from_the_vacuum_eV": {"r²SCAN+rVV10": {"highest_filled": -7.38, "lowest_empty": -4.21}, "HSE06-D3(BJ)": {"highest_filled": -7.88, "lowest_empty": -3.74}}, "dipole_e_Å": 0.27, "positions_Å": "Zn22 13.29 4.56 13.95; Zn24 13.39 7.89 13.92; Zn38 6.51 7.76 13.94; Zn43 10.31 6.21 13.96; Zn44 10.15 9.45 13.82; F87 9.81 6.25 11.97; F97 11.28 4.52 13.52; F98 8.84 4.69 14.19; F100 11.35 7.89 13.42; I143 8.84 7.93 15.43; I144 12.60 6.23 15.93"}, {"state": "HI", "formula": "HI", "bonded_neighbours_Å": {"H1": "I2 1.61"}, "bader_charges_e": {"H1": -0.06, "I2": 0.06}}, {"state": "HF", "formula": "HF", "bonded_neighbours_Å": {"H1": "F2 0.92"}, "bader_charges_e": {"H1": 0.72, "F2": -0.72}}, {"state": "the surface without its Zn atom and 2 F", "formula": "Zn₄₇F₉₄", "other_starts_relaxed_by_dft_lie_higher_by_eV": [0.1, 0.11], "bonded_neighbours_Å": {"F86": "Zn15 1.92, Zn17 1.93", "F96": "Zn42 1.90, Zn22 1.92", "F99": "Zn24 1.90, Zn43 1.91", "F119": "Zn42 1.91, Zn36 1.92", "Zn43": "F128 1.88, F99 1.91, F90 1.99, F124 2.08, F102 2.10", "Zn36": "F131 1.91, F119 1.92, F121 1.96, F118 2.06, F120 2.14", "Zn38": "F128 1.93, F132 1.93, F131 1.95, F123 2.15, F122 2.17, F121 2.22", "Zn22": "F127 1.92, F96 1.92, F97 1.97, F94 2.00, F95 2.18"}, "gap_eV": {"r²SCAN+rVV10": 3.79, "HSE06-D3(BJ)": 5.56}, "dipole_e_Å": 0.13, "positions_Å": "Zn22 13.20 4.50 13.74; Zn36 6.74 4.86 13.82; Zn38 6.72 7.88 14.09; Zn43 10.00 9.27 13.84; F86 9.79 6.23 11.87; F96 11.29 4.52 13.95; F99 11.41 7.98 13.91; F119 8.34 4.06 14.52"}, {"state": "ZnI₂", "formula": "ZnI₂", "bonded_neighbours_Å": {"Zn1": "I3 2.38, I2 2.38"}, "bader_charges_e": {"Zn1": 0.74, "I2": -0.37, "I3": -0.37}, "homo_lumo_gap_eV": {"r²SCAN+rVV10": 4.66, "HSE06-D3(BJ)": 5.29}, "positions_Å": "Zn1 8.01 8.50 8.00; I2 9.23 10.54 8.07; I3 6.78 6.46 7.93"}, {"state": "ZnF₂", "formula": "ZnF₂", "bonded_neighbours_Å": {"Zn1": "F3 1.71, F2 1.71"}, "bader_charges_e": {"Zn1": 1.36, "F3": -0.68}}, {"state": "the surface without its Zn atom and 2 F, with its other metal atoms free to change sites", "formula": "Zn₄₇F₉₄", "other_starts_relaxed_by_dft_lie_higher_by_eV": [0.11], "bonded_neighbours_Å": {"Zn38": "F122 1.93, F86 1.97, F96 2.01, F120 2.03, F131 2.03", "F86": "Zn38 1.97, Zn15 2.03, Zn17 2.03", "F96": "Zn42 1.98, Zn38 2.01, Zn22 2.12", "F120": "Zn24 2.03, Zn43 2.03, Zn38 2.03", "Zn43": "F122 1.93, F90 1.97, F101 2.01, F120 2.03, F123 2.03", "Zn42": "F82 1.96, F96 1.98, F115 2.00, F93 2.01, F131 2.02", "Zn24": "F128 1.94, F127 1.94, F120 2.03, F98 2.03, F99 2.14, F97 2.14", "Zn36": "F119 1.88, F130 1.91, F117 2.01, F118 2.07, F131 2.07"}, "gap_eV": {"r²SCAN+rVV10": 3.79, "HSE06-D3(BJ)": 5.55}, "dipole_e_Å": 0.3}, {"state": "SiI₄", "formula": "SiI₄", "bonded_neighbours_Å": {"Si1": "I5 2.44, I3 2.44, I2 2.44, I4 2.44"}, "bader_charges_e": {"Si1": 2.04, "I5": -0.51}}, {"state": "SiFI₃", "formula": "SiI₃F", "bonded_neighbours_Å": {"Si1": "F2 1.58, I5 2.42, I3 2.42, I4 2.42"}, "bader_charges_e": {"Si1": 2.5, "F2": -0.87, "I5": -0.54}}]}, "run_times": ["r²SCAN+rVV10 relaxation in our DFT code, with the learned potential PET-MAD choosing the steps, 16 runs (141 to 144 atoms): 34 to 137 s each on 16 vCPUs (AMD EPYC, Intel Xeon).", "r²SCAN+rVV10 single point in our DFT code, with a search for lower electronic states, 16 runs (141 to 144 atoms): 64 to 345 s each on 16 vCPUs (AMD EPYC, Intel Xeon).", "search for low forms with the learned potential PET-MAD and D3(BJ), 6 runs (141 to 144 atoms): 1,319 to 4,785 s each on 16 vCPUs (AMD EPYC, Intel Xeon).", "search for low forms with the learned potential PET-MAD and D3(BJ), 2 runs (141 to 144 atoms): 1,988 to 2,667 s each on 32 vCPUs (AMD EPYC, Intel Xeon).", "rev-vdW-DF2 single point in our DFT code, with a search for lower electronic states, 5 runs (141 to 144 atoms): 45 to 239 s each on 16 vCPUs (AMD EPYC, Intel Xeon).", "RPBE single point in our DFT code, with a search for lower electronic states, 5 runs (141 to 144 atoms): 33 to 64 s each on 16 vCPUs (AMD EPYC, Intel Xeon).", "HSE06-D3(BJ) single point in our DFT code, with a search for lower electronic states, 2 runs (141 to 144 atoms): 16 to 18 s each on one H200.", "ωB97M-V single point in our DFT code, with a search for lower electronic states, 2 runs (141 to 144 atoms): 42 to 44 s each on one H200.", "HSE06-D3(BJ) single point in our DFT code, with a search for lower electronic states, 2 runs (144 atoms): 372 to 440 s each on 16 vCPUs (AMD EPYC).", "ωB97M-V single point in our DFT code, with a search for lower electronic states, 2 runs (144 atoms): 1,710 to 2,106 s each on 16 vCPUs (AMD EPYC, Intel Xeon).", "search for a molecule's low forms with the learned potential OrbMol-v2, 6 runs (2 to 5 atoms): 9 to 16 s each on 8 vCPUs (AMD EPYC, Intel Xeon).", "r²SCAN+rVV10 relaxation of a molecule in our DFT code, with the learned potential OrbMol-v2 choosing the steps, 6 runs (2 to 5 atoms): 12 to 59 s each on 16 vCPUs (AMD EPYC, Intel Xeon).", "r²SCAN+rVV10 single point of a molecule in our DFT code, with a search for lower electronic states, 6 runs (2 to 5 atoms): 30 to 56 s each on 8 vCPUs (AMD EPYC).", "rev-vdW-DF2 single point of a molecule in our DFT code, with a search for lower electronic states, 6 runs (2 to 5 atoms): 16 to 46 s each on 8 vCPUs (AMD EPYC).", "RPBE single point of a molecule in our DFT code, with a search for lower electronic states, 6 runs (2 to 5 atoms): 9 to 20 s each on 8 vCPUs (AMD EPYC).", "HSE06-D3(BJ) single point of a molecule in our DFT code, with a search for lower electronic states, 3 runs (2 to 3 atoms): 19 to 23 s each on 8 vCPUs (AMD EPYC).", "ωB97M-V single point of a molecule in our DFT code, with a search for lower electronic states, 3 runs (2 to 3 atoms): 60 to 90 s each on 8 vCPUs (AMD EPYC).", "ωB97M-V single point in our DFT code, with a search for lower electronic states (141 atoms): 42 s on one H100.", "HSE06-D3(BJ) single point of a molecule in our DFT code, with a search for lower electronic states, 3 runs (3 to 5 atoms): 8 to 17 s each on one H200.", "ωB97M-V single point of a molecule in our DFT code, with a search for lower electronic states, 3 runs (3 to 5 atoms): 14 to 20 s each on one H200.", "HSE06-D3(BJ) single point in our DFT code, with a search for lower electronic states (141 atoms): 18 s on one H100.", "r²SCAN+rVV10 single point of the bulk crystal in our DFT code, with a search for lower electronic states (6 atoms): 3 s on 16 vCPUs (AMD EPYC).", "rev-vdW-DF2 single point of the bulk crystal in our DFT code, with a search for lower electronic states (6 atoms): 4 s on 16 vCPUs (AMD EPYC).", "RPBE single point of the bulk crystal in our DFT code, with a search for lower electronic states (6 atoms): 3 s on 16 vCPUs (AMD EPYC).", "HSE06-D3(BJ) single point of the bulk crystal in our DFT code, with a search for lower electronic states (6 atoms): 47 s on 16 vCPUs (AMD EPYC).", "ωB97M-V single point of the bulk crystal in our DFT code, with a search for lower electronic states (6 atoms): 15 s on one H200."]}